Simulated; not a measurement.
{"formula": "HoAlO3", "space_group": "Pnma", "property": "refractive index and optical absorption", "method": {"name": "r²SCAN by independent particles, moved to HSE06's gap, without excitons, local fields, phonons or spin–orbit coupling", "program": "our DFT code"}, "notes": ["The 4f electrons of Ho are held in the core, so every transition from or to them is missing, and the real crystal can absorb light below these onsets.", "The onsets share the error of HSE06's gap. In our tests on 19 crystals other than halides to which it gave over 6 eV, HSE06 missed the measured gap, mostly an edge of absorption, by 0.65 eV on average, and was usually too narrow.", "The remaining notes are on the crystal's structure and ground state.", "Ho is calculated as trivalent, with its 4f electrons held in the core, so their moment and levels are left out. Its PAW file is pslibrary's, regenerated with an added f projector that was set by agreement with VASP.", "The gap in r²SCAN is usually too narrow, but the 4f levels that are left out, above all Pr's and Tb's, can really lie inside a wide gap, and make the real one narrower still."], "caution": "The crystal's structure or ground state is in some doubt; see the notes after the results.", "values": {"refractive_index_at_long_wavelengths": 1.89, "electronic_permittivity": 3.59, "refractive_index_at_589_nm": 1.91, "refractive_index_at_589_nm_by_polarisation": {"along a": 1.92, "along b": 1.9, "along c": 1.93}, "birefringence_at_long_wavelengths": 0.029, "birefringence_at_589_nm": 0.031, "abbe_number": 65, "onset_of_direct_absorption_at_1_per_μm_eV": 7.82, "onset_above_band_gap_eV": 0.19, "onset_of_direct_absorption_at_10_per_μm_eV": 8.23, "direct_absorption_at_589_nm_per_μm": 0, "efficiency_of_an_ideal_solar_cell_0.5_μm_thick_by_direct_absorption_percent": 0.0}, "structure": {"cell": {"a": 5.322, "b": 7.346, "c": 5.146}, "sites": [["Ho", "4c", 0.0567, 0.25, 0.4863], ["Al", "4a", 0, 0, 0], ["O", "4c", 0.4764, 0.25, 0.588], ["O", "8d", 0.2048, 0.5463, 0.7044]], "relaxed_in": "r²SCAN", "starting_structure": "a measured one from the Crystallography Open Database"}, "ground_state": {"method": "r²SCAN", "program": "our DFT code", "energy_above_hull_meV_per_atom": 0, "magnetic_order_without_4f_moments": "none"}, "notes_on_the_results": {"notes": ["Every transition is moved up by 1.06 eV, which makes the least direct gap 7.66 eV, as in HSE06. The band gap in HSE06 is 7.63 eV, and without phonons nothing is absorbed between the two.", "The transition across r²SCAN's least direct gap, at Γ, is forbidden or nearly so: its Kane energy 2|p|²/m is under 0.01 eV. The first transition at that point whose mean Kane energy is 1 eV or more lies 0.60 eV higher.", "Some polarisation reaches 1 per μm at 7.77 eV, and at 8.12 eV all of them do, a spread of 0.34 eV. By axis, it is first reached at 7.91 eV along a, 8.12 eV along b and 7.77 eV along c.", "Up to 15 eV, the mean ε₂, smoothed, has a peak of 6.5 at 11.3 eV.", "The remaining notes are on the crystal's structure and ground state.", "Learned potentials relaxed some other structures of this formula and put them higher, and DFT didn't calculate them, so one may still be lower."], "on_the_method": {"known_error": "We have no test with 4f electrons held in the core, and in our tests on 54 other crystals with direct gaps over 1.2 eV, it missed the refractive index measured below the gap by 3% on average."}}, "run_times": {"this_property": ["Our DFT code, HSE06 single point with band energies (20 atoms, 36 k-points, bands at 8 k-points): 81 s on 16 vCPUs (AMD EPYC).", "Our DFT code, r²SCAN single point with independent-particle optics, 2 runs (20 atoms, 90 k-points): 15 s (1 k-point for the optics, 59 empty bands) and 3.8 min (76 empty bands) on 4 vCPUs (AMD EPYC).", "Together these used 38 vCPU-minutes."]}}